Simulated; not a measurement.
{"material": "amorphous Si₄₁Ca₂₅B₁₉Al₁₅ oxynitride with 10% N", "nominal_atomic_percent": {"Al": 5.99, "B": 7.59, "Ca": 9.98, "N": 6.01, "O": 54.07, "Si": 16.37}, "how_its_cells_were_made": "The learned potential PET-MAD-S 1.6 cooled 6 melts of about 100 atoms (starting temperature 4000 to 4400 K) at 110 to 120 K/ps, with its pressure corrected to DFT's, to 45% of their starting temperature, and then to 300 K in a few ps. VASP, in r²SCAN+rVV10 without spin, then relaxed each glass's atoms and volume at 0 K. Springs kept the hot anions from pairing. So fast a quench leaves more disorder than a real glass has, and the composition may really crystallise or unmix.", "caution": "Some of these results are doubtful; see the notes after them.", "cells": 6, "density": {"method": "The volume that VASP's r²SCAN+rVV10 gave after the learned potential's quench.", "known_error": "It was 4% from the measured density (root mean square) in 45 oxide glasses and dense films.", "g_per_cm3": 2.58}, "thermal_conductivity": {"method": "Calculated by the harmonic theory of Allen and Feldman, in r²SCAN+rVV10 without spin, by our plane-wave PAW DFT code. That relaxed each cell's atoms again at its volume, to 0.003 eV/Å, and found its force constants by perturbation theory, at 500 eV and Γ. They were interpolated to 4×4×4 wavevectors, with the long-ranged forces of the Born charges. A mode's diffusivity sums its couplings to the others by the heat flux, and we gave that sum's delta function a Gaussian's standard deviation of 1.4 to 1.5 meV, which is four spacings of the lower half of the modes. The modes have Bose–Einstein statistics, and the structure is frozen at every temperature. Anharmonicity, the long free paths of sound waves, any electrons' heat and a film's interfaces are left out.", "known_error": "It usually reads low, and it failed its check on films. For about 55 bulk oxide glasses at room temperature, it gave a median 0.8 of the measured value, and 0.65 to 1.1 for eight in ten. About a quarter of those were measured as diffusivities, which we multiplied by our own heat capacities. For 19 oxide and nitride films the median was 0.8 too, but that range was 0.5 to 1.6, and it predicted the changes between one laboratory's films no better than assuming none. In–Zn and In–Ga–Zn oxides read 0.45 to 0.75, and no oxide of Hf or Zr could be checked. Other temperatures are nearly unchecked, and the cold values can be much lower still, as Si₃N₄'s was at 100 K.", "numerical_tests": "In tests on three to fourteen oxide cells each, other k-points, a higher cutoff or HSE06 moved the value at 300 K by under 2%. Twice the atoms moved Al₂O₃'s by 2%, and SiO₂'s by −1 ± 8%. VASP's force constants, with our own sum, agreed within 3% in two cells.", "cautions": ["Some of these results are doubtful; see the notes after them."], "at_300_k_w_per_m_k": 0.826, "its_standard_error_over_the_cells": 0.02, "by_cell_at_300_k_w_per_m_k": {"1": 0.882, "2": 0.793, "3": 0.771, "4": 0.802, "5": 0.832, "6": 0.878}, "thermal_diffusivity_at_300_k_mm2_per_s": 0.423, "by_temperature_w_per_m_k": {"100 K": 0.434, "150 K": 0.592, "200 K": 0.698, "250 K": 0.772, "300 K": 0.826, "400 K": 0.898, "500 K": 0.943, "600 K": 0.971}, "notes_on_the_results": {"cautions": ["In cell 2, some interpolated modes away from Γ are imaginary, and are left out."]}}, "minimum_thermal_conductivity": {"method": "Cahill and Pohl's formula, for comparison, with the speeds of sound from Voigt's averages of VASP's r²SCAN+rVV10 elastic constants. For those a learned potential proposed how the ions follow a strain.", "known_error": "For about 75 oxides and nitrides, the value at 300 K was a median 1.0 times the measured one, and 0.7 to 1.6 for eight in ten. Such cells' Young's moduli average about a fifth under the measured ones, so the speeds are probably a tenth low.", "longitudinal_and_transverse_speeds_km_per_s": [5.81, 3.23], "at_300_k_w_per_m_k": 1.1, "at_high_temperature_w_per_m_k": 1.2}, "thermodynamics": {"method": "Our harmonic sums over the same r²SCAN+rVV10 modes of our DFT code, at constant volume.", "known_error": "They weren't checked against measurements. They leave out anharmonicity, expansion, the glass transition and the configurational entropy.", "heat_capacity_j_per_g_k": {"100 K": 0.283, "150 K": 0.438, "200 K": 0.565, "250 K": 0.669, "300 K": 0.756, "400 K": 0.885, "500 K": 0.971, "600 K": 1.03}, "vibrational_entropy_at_300_k_j_per_k_and_mole_of_atoms": 15.2, "zero_point_energy_mev_per_atom": 98.4}, "vibrations": {"method": "Our sums over the same harmonic r²SCAN+rVV10 modes and Allen–Feldman diffusivities of our DFT code, with the cells pooled. A participation ratio is 1 where all atoms share a mode's energy equally.", "known_error": "They weren't checked against measurements. In four cells of various glasses, VASP's wavenumbers agreed within about 5 cm⁻¹ (root mean square). So small a cell describes the lowest band poorly, and overstates a localised mode's participation ratio.", "columns": ["per cent of the modes", "their mean diffusivity in mm²/s", "per cent of the conductivity at 300 K", "their mean participation ratio at Γ", "per cent of the infrared intensity at Γ, by the Born charges of every cell"], "by_wavenumber_per_cm": {"0 to 100": [5.9, 0.843, 18.8, 0.37, 0.5], "100 to 200": [14.2, 0.593, 30.6, 0.37, 2.2], "200 to 300": [13.6, 0.46, 21.1, 0.41, 4.1], "300 to 400": [12.0, 0.343, 12.5, 0.43, 5.1], "400 to 500": [10.5, 0.294, 8.1, 0.41, 8.5], "500 to 600": [7.3, 0.216, 3.5, 0.33, 4.9], "600 to 700": [6.2, 0.17, 1.9, 0.26, 4.4], "700 to 800": [6.4, 0.143, 1.3, 0.22, 6.4], "800 to 900": [3.9, 0.074, 0.3, 0.11, 7.6], "900 to 1000": [6.3, 0.131, 0.7, 0.15, 17.7], "1000 to 1100": [6.5, 0.185, 0.8, 0.14, 16.0], "1100 to 1200": [2.9, 0.154, 0.2, 0.08, 6.2], "1200 to 1300": [1.8, 0.116, 0.1, 0.06, 5.7], "1300 to 1400": [1.0, 0.073, 0.0, 0.03, 4.3], "1400 to 1500": [1.1, 0.069, 0.0, 0.04, 4.5], "1500 to 1600": [0.1, 0.028, 0.0, 0.02, 0.4], "1800 to 1900": [0.1, 0.064, 0.0, 0.02, 0.9], "1900 to 2000": [0.1, 0.026, 0.0, 0.02, 0.7]}}, "dielectric_response": {"method": "Perturbation theory in r²SCAN+rVV10 by our DFT code, on a shifted 2×2×2 mesh, with the ions' part from the harmonic modes at Γ. One soft mode can dominate that part in a cell, so these are medians over every cell.", "known_error": "These weren't themselves checked against measurements. In 356 oxide cells both constants were a median 2% above those of a method in VASP, whose static constant erred by about 25% against measured oxides. That one was 1.6 to 1.8 times too high for five of nine films with much La or Zr, and only 0.4 to 0.6 of the four highest measured constants, those of Nb₂O₅, SrTa₂O₆, LaLuO₃ and a bismuth borate.", "electronic_dielectric_constant": 2.61, "static_dielectric_constant": 7.3, "mean_born_charges_e": {"Al": 2.69, "B": 1.96, "Ca": 2.36, "N": -1.97, "O": -1.73, "Si": 3.1}}, "notes_on_the_results": {"caution": ["In these cells, as last relaxed in r²SCAN+rVV10 by our DFT code, boron has only two neighbours within 2 Å at 4 of 46 sites. The learned potential's fast quench often leaves such atoms, which a real glass needn't have. In r²SCAN+rVV10, cells with them typically have a harmonic mode at 1,800 to 2,100 cm⁻¹, which cells without them lack."]}, "run_times": ["r²SCAN+rVV10 relaxation, perturbation theory with a field and Allen–Feldman sums in our DFT code, 6 runs (98 to 103 atoms): 398 to 431 s each on 16 vCPUs (AMD EPYC)."]}